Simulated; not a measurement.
{"formula": "Ba3Ga2SnO8", "space_group": "P-3m1", "property": "lattice thermal conductivity", "of": {"temperature_K": 300}, "method": {"name": "harmonic phonons by finite displacements in r²SCAN", "program": "Our DFT code for the forces and phonopy 4.13 for the interpolation, with our own scripts for the force constants and sums", "known_error": "In our tests of r²SCAN, 11 of 136 crystals with a measured structure had an imaginary mode, and in 7 crystals whose lowest mode was at 20i to 73i cm⁻¹, VASP's lay within 9 cm⁻¹ of it."}, "notes": ["The values leave out spin–orbit coupling.", "The remaining notes are on the crystal's structure and ground state.", "The gap in r²SCAN is typically 20 to 30% too narrow, by our tests."], "caution": "Some of these results are doubtful; see the notes after them.", "structure": {"cell": {"a": 5.79, "c": 7.445}, "sites": [["Ba", "1a", 0, 0, 0], ["Ba", "2d", "1/3", "2/3", 0.3334], ["Ga", "2d", "1/3", "2/3", 0.7732], ["Sn", "1b", 0, 0, 0.5], ["O", "2d", "1/3", "2/3", 0.0101], ["O", "6i", 0.1638, 0.8362, 0.6682]], "relaxed_in": "r²SCAN", "starting_structure": "a calculated one from the Alexandria database"}, "values": {"conductivity_W_per_m_K": null}, "ground_state": {"method": "r²SCAN", "program": "our DFT code", "energy_above_hull_meV_per_atom": 66, "magnetic_order": "none"}, "notes_on_the_results": {"notes": ["No conductivity was calculated, since the Boltzmann equation needs every phonon to be real.", "There are imaginary modes at 4 of the 4 wavevectors that were calculated. The lowest calculated mode is 95i cm⁻¹ at A. It has 68% of its kinetic energy on O and 32% on Ba, and moves the atoms mostly perpendicular to c. O moves furthest. So the crystal would distort at 0 K, unless zero-point motion prevents it. Heat can make such a structure stable, which harmonic phonons can't show."]}, "run_times": {"this_property": ["Our DFT code, r²SCAN single point (14 atoms, 144 k-points): 22 s on 4 vCPUs (Intel Xeon).", "Our DFT code, r²SCAN single point, 49 runs: from 6 s (14 atoms, 144 k-points) to 45 s (28 atoms, 72 k-points) on 16 vCPUs, summing to 18 min.", "Our DFT code, r²SCAN DFPT permittivity and Born charges with their ground state (14 atoms, 48 k-points, further k-points of its own for the field's response): 27 s on 16 vCPUs (Intel Xeon).", "phonopy, phonon spectrum and thermal properties from given force constants (14 atoms): 4 s on 4 vCPUs (AMD EPYC).", "phonopy, phonon density of states from given force constants (14 atoms): 3 s on 4 vCPUs (AMD EPYC).", "Together these used 4.9 vCPU-hours."]}}